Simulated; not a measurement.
{"formula": "Zr3Pd4Bi4", "space_group": "I-42m", "property": "phonon spectrum", "method": {"name": "harmonic phonons by finite displacements in r²SCAN", "program": "The DFT code for the forces and phonopy 4.13 for the interpolation, with our own scripts for the force constants and sums", "known_error": "In our tests of r²SCAN on insulators without moments, the highest optical frequency at Γ, without any longitudinal shift, was typically 1.3% from the measured one (91 crystals) and the entropy at 298 K 1.2% (62), with nine in ten within about 6 and 4%, but one soft polar mode was 30% too low."}, "notes": ["The force constants are from frozen waves at 4 distinct wavevectors, on a superlattice that is at least 12 Å across.", "The LO–TO splitting is from Born charges and ε∞ found by perturbation theory with r²SCAN.", "The optical frequencies at Γ are without the shift of the longitudinal modes.", "The sums over the modes are given whether or not the crystal survives to each temperature, and leave out anharmonicity and thermal expansion.", "An instability between the calculated wavevectors could be missed, as could a weak one to a uniform strain.", "The Debye temperature is that of a Debye spectrum with the same mean frequency, and can lie far from the usual one, which rests on the sound waves.", "The dispersion's lines are in the reciprocal axes of the conventional cell, and run from Γ up to the wave that doubles the primitive cell. A point with * is interpolated, which is least sure for the lowest branches, and can make a real mode imaginary. At ζ = 0 the longitudinal modes have their shift for that direction.", "Wavevectors q are in the reciprocal axes of the conventional cell.", "The vibrations are calculated without spin–orbit coupling, which can shift them with such heavy atoms.", "The remaining notes are on the crystal's structure and ground state.", "Without spin–orbit coupling, the gap in r²SCAN of a compound of Pb, Bi or Po can be far wider than the real one, as it is in PbTe and Bi₂Te₃."], "values": {"has_imaginary_modes": false, "highest_frequency_cm-1": 202, "optical_frequencies_at_gamma_cm-1": [69, 69, 72, 87, 87, 89, 89, 89, 92, 126, 126, 128, 129, 129, 137, 154, 155, 157, 157, 162, 170, 177, 184, 184, 184, 187, 190, 190, 194, 194], "highest_longitudinal_frequency_at_gamma_cm-1": 202, "frequencies_at_zone_boundary_cm-1": {"q = (1/2, 0, 1/2)": [43, 53, 58, 59, 68, 75, 77, 81, 85, 94, 95, 102, 120, 127, 128, 129, 130, 136, 138, 148, 159, 161, 162, 172, 179, 183, 184, 186, 187, 190, 192, 196, 200], "q = (0, 0, 1)": [44, 44, 56, 56, 68, 77, 77, 77, 83, 92, 92, 100, 124, 127, 128, 129, 129, 135, 135, 150, 155, 155, 162, 164, 184, 184, 189, 189, 191, 191, 194, 194, 195], "q = (1/2, 1/2, 0)": [44, 51, 63, 66, 67, 70, 72, 74, 81, 102, 102, 105, 115, 120, 129, 130, 133, 150, 150, 153, 157, 157, 161, 164, 178, 180, 183, 186, 188, 190, 198, 198, 198]}, "dispersion_cm-1": {"(ζ, 0, 0)": {"ζ = 0": [0, 0, 0, 69, 69, 72, 87, 87, 89, 89, 89, 92, 126, 126, 128, 129, 129, 137, 154, 155, 157, 157, 163, 170, 177, 184, 184, 187, 188, 190, 190, 194, 202], "ζ = 1/2*": [48, 50, 52, 68, 69, 69, 78, 81, 86, 90, 98, 102, 120, 123, 127, 130, 132, 136, 143, 144, 160, 161, 161, 171, 180, 182, 183, 187, 190, 191, 191, 197, 199], "ζ = 1": [44, 44, 56, 56, 68, 77, 77, 77, 83, 92, 92, 100, 124, 127, 128, 129, 129, 135, 135, 150, 155, 155, 162, 164, 184, 184, 189, 189, 191, 191, 194, 194, 195]}, "(ζ, ζ, 0)": {"ζ = 0": [0, 0, 0, 69, 69, 72, 87, 87, 89, 89, 89, 92, 126, 126, 128, 129, 129, 137, 154, 155, 157, 157, 163, 170, 177, 184, 184, 187, 188, 190, 190, 194, 202], "ζ = 1/4*": [31, 36, 60, 62, 66, 77, 78, 83, 85, 92, 95, 96, 123, 124, 126, 130, 132, 134, 151, 154, 157, 160, 161, 172, 178, 181, 185, 188, 188, 189, 190, 196, 201], "ζ = 1/2": [44, 51, 63, 66, 67, 70, 72, 74, 81, 102, 102, 105, 115, 120, 129, 130, 133, 150, 150, 153, 157, 157, 161, 164, 178, 180, 183, 186, 188, 190, 198, 198, 198]}, "(0, 0, ζ)": {"ζ = 0": [0, 0, 0, 69, 69, 72, 87, 87, 89, 89, 89, 92, 126, 126, 128, 129, 129, 137, 154, 155, 157, 157, 163, 170, 177, 184, 184, 184, 190, 190, 194, 194, 200], "ζ = 1/2*": [27, 27, 49, 64, 64, 70, 82, 82, 87, 91, 91, 96, 127, 127, 127, 132, 132, 133, 142, 152, 156, 156, 158, 167, 184, 184, 187, 189, 189, 189, 194, 194, 197], "ζ = 1": [44, 44, 56, 56, 68, 77, 77, 77, 83, 92, 92, 100, 124, 127, 128, 129, 129, 135, 135, 150, 155, 155, 162, 164, 184, 184, 189, 189, 191, 191, 194, 194, 195]}}, "density_of_states": {"bin_width_cm-1": 20, "percent_of_modes": [0, 2, 7, 14, 11, 3, 17, 10, 9, 24, 1]}, "mean_frequency_cm-1": 130, "mean_frequency_by_element_cm-1": {"Zr": 160, "Pd": 140, "Bi": 97}, "debye_temperature_of_the_mean_frequency_K": 249, "widest_gap_cm-1": 9, "branch_groups": [{"branches": 12, "range_cm-1": [0, 106], "kinetic_energy_percent": {"Bi": 71, "Pd": 21}}, {"branches": 21, "range_cm-1": [115, 202], "kinetic_energy_percent": {"Pd": 45, "Zr": 39, "Bi": 16}}], "zero_point_energy_meV_per_atom": 24.2, "vibrational_free_energy_meV_per_atom": {"50 K": 23, "100 K": 18, "200 K": -6, "298 K": -42, "600 K": -194, "1000 K": -457}, "vibrational_entropy_J_per_K_mol_atoms": {"50 K": 5.3, "100 K": 15.3, "200 K": 29.9, "298 K": 39.3, "600 K": 56.4, "1000 K": 69.1}, "isochoric_heat_capacity_J_per_K_mol_atoms": {"50 K": 9.9, "100 K": 18.5, "200 K": 23.0, "298 K": 24.0, "600 K": 24.7, "1000 K": 24.9}, "isochoric_specific_heat_at_298_K_J_per_g_K": 0.172, "mean_on_site_force_constant_N_per_m": {"Zr": 147, "Pd": 135, "Bi": 137}, "rms_displacement_along_one_axis_at_298_K_Å": {"Zr": 0.076, "Pd": 0.083, "Bi": 0.082}, "rms_displacement_along_one_axis_at_0_K_Å": {"Zr": 0.036, "Pd": 0.037, "Bi": 0.032}, "rms_displacement_by_axis_at_298_K_Å": {"Zr": {"c": 0.076, "perpendicular to c": 0.076}, "Pd": {"c": 0.084, "perpendicular to c": 0.083}, "Bi": {"c": 0.082, "perpendicular to c": 0.083}}}, "structure": {"cell": {"a": 6.483, "c": 12.716}, "sites": [["Zr", "2a", 0, 0, 0], ["Zr", "4d", 0, 0.5, 0.25], ["Pd", "8i", 0.234, 0.234, 0.1298], ["Bi", "4c", 0, 0.5, 0], ["Bi", "4e", 0, 0, 0.2675]], "relaxed_in": "r²SCAN", "starting_structure": "a calculated one from the Open Quantum Materials Database"}, "ground_state": {"method": "r²SCAN", "program": "dft", "energy_above_hull_meV_per_atom": 0, "magnetic_order": "none"}, "notes_on_the_results": {"notes": ["The zone's boundary is listed only where a wave doubles the cell. The softest mode there has 64% of its kinetic energy on Bi, 24% on Pd and 11% on Zr. Bi moves furthest."]}, "run_times": {"this_property": ["r²SCAN single point (11 atoms, 256 k-points): 23 s on 4 vCPUs (AMD EPYC).", "r²SCAN single point, 45 runs: from 25 s (11 atoms, 256 k-points) to 87 s (22 atoms, 128 k-points) on 16 vCPUs (AMD EPYC), summing to 47 min.", "r²SCAN DFPT permittivity and Born charges with their ground state (11 atoms, 5×5×5 k-mesh, further k-points of its own for the field's response): 58 s on 16 vCPUs (AMD EPYC).", "phonopy, phonon spectrum and thermal properties from given force constants (11 atoms): 2 s on 4 vCPUs (AMD EPYC).", "phonopy, phonon density of states from given force constants (11 atoms): 2 s on 4 vCPUs (AMD EPYC).", "phonopy, phonon dispersion from given force constants (11 atoms): 2 s on 4 vCPUs (AMD EPYC).", "Together these used 13 vCPU-hours."]}}